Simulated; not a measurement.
{"formula": "BaLaGaS4", "space_group": "P2_1/m", "property": "large polarons", "method": {"name": "r²SCAN+rVV10, by Fröhlich's model and Feynman's solution of it, from the band masses, the Born charges and the vibrations at Γ, with the response to a field in r²SCAN", "program": "dft", "known_error": "In our tests on six simple semiconductors and halides, the electrons' coupling lay within 20% of the value that follows from measurements in five (listed by Devreese, arXiv:cond-mat/0004497) and was half of it in CuCl (whose measured phonon we took from memory), and holes, edges of d or f bands and compounds of Pb, Bi or Po weren't tested."}, "notes": ["The remaining notes are on the crystal's structure and ground state.", "The gap in r²SCAN+rVV10 is typically 20 to 30% too narrow, by our tests."], "caution": "Some of these results are doubtful; see the notes after them.", "values": {"electron_frohlich_coupling": null, "electron_polaron_binding_meV": null, "electron_polaron_mass_m_e": null, "hole_frohlich_coupling": null, "hole_polaron_binding_meV": null, "hole_polaron_mass_m_e": null, "mean_longitudinal_polar_phonon_meV": null}, "structure": {"cell": {"a": 6.636, "b": 6.661, "c": 8.529, "beta": 108.08}, "sites": [["Ba", "2e", 0.2369, 0.25, 0.4342], ["La", "2e", 0.2712, 0.25, 0.9452], ["Ga", "2e", 0.723, 0.25, 0.8125], ["S", "2e", 0.9171, 0.25, 0.6379], ["S", "2e", 0.9212, 0.25, 0.0805], ["S", "4f", 0.4923, 0.5087, 0.7655]], "relaxed_in": "r²SCAN+rVV10", "starting_structure": "a calculated one from the Alexandria database"}, "ground_state": {"method": "r²SCAN+rVV10", "program": "dft", "energy_above_hull_meV_per_atom": 4, "magnetic_order": "none"}, "notes_on_the_results": {"notes": ["A vibration at Γ is imaginary, at 55i cm⁻¹, so the crystal would distort. That vibration's kinetic energy is 77% S and 21% La. The model can't be solved with that vibration. ε∞, which doesn't depend on the vibrations, is 5.33."]}, "run_times": {"this_property": ["r²SCAN+rVV10 finite-difference Γ-point phonons with their ground state (14 atoms, 48 k-points): 61 s on 16 vCPUs (AMD EPYC).", "r²SCAN DFPT permittivity and Born charges with their ground state (14 atoms, 48 k-points, further k-points of its own for the field's response): 49 s on 16 vCPUs (AMD EPYC).", "r²SCAN+rVV10 single point with band energies, 2 runs (14 atoms, 24 k-points, bands at 105 k-points): 14 to 26 s each on 16 vCPUs.", "Together these used 40 vCPU-minutes."]}}